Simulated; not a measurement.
{"formula": "PuGe2", "space_group": "I4_1/amd", "property": "Bader charges", "method": {"name": "r²SCAN, with Bader's analysis of the density", "program": "our DFT code", "known_error": "In our tests on over 100 crystals, our DFT code's and VASP's mean charges of an element differed by 0.01 e in the median, and by about 0.3 e at most, in perchlorates, where our DFT code's match a calculation with all the electrons."}, "notes": ["A Bader charge is not an oxidation state: in a salt it's usually smaller, and in an alloy it also counts how the atoms share the space.", "Our own script averages the atoms' charges, and gives any maximum of the density on a bond between two like atoms of a non-metal or metalloid to those atoms.", "Electrons between the atoms, as in an electride, count as an atom's unless the density has a maximum there.", "The values leave out spin–orbit coupling.", "The remaining notes are on the crystal's structure and ground state.", "A real form can lie above another if it is made at high pressure or temperature. DFT can also misrank two forms, as r²SCAN puts rutile above anatase, and hcp Co above bcc.", "A partly filled 5f shell has several states in r²SCAN, and a calculation can end in one that is up to 0.1 eV per atom above the lowest, with another gap and another ranking of the magnetic orders. In our tests, r²SCAN's volumes for metals with moments on plutonium ran from 6% too small to 10% too large.", "The ground state's moments on plutonium are the spins alone, without the orbital moments that spin–orbit coupling brings. The real moments on plutonium, and their order, may be quite different, and in many such metals they vanish.", "DFT can miss strong correlation in the 5f bands of plutonium, so the real states at the Fermi level may be quite different.", "r²SCAN can give a metal moments that are too large, or that the real one lacks, and can choose the wrong order."], "caution": "The crystal's structure or ground state is in some doubt; see the notes after the results.", "structure": {"origin_choice": 2, "cell": {"a": 4.047, "c": 16.014}, "sites": [["Pu", "4a", 0, 0.75, 0.125], ["Ge", "8e", 0, 0.25, 0.2944]], "relaxed_in": "r²SCAN", "starting_structure": "a calculated one from the Materials Project"}, "values": {"mean_charges_e": {"Pu": 1.31, "Ge": -0.66}, "mean_basin_volumes_Å3": {"Pu": 22.3, "Ge": 21.6}}, "ground_state": {"method": "r²SCAN", "program": "our DFT code", "energy_above_hull_meV_per_atom": 60, "magnetic_order": "antiferromagnetic"}, "notes_on_the_results": {"notes": ["The remaining notes are on the crystal's structure and ground state.", "Another structure of this formula, one built by analogy with a form of UGe₂, in space group Cmmm, lies 7 meV per atom below the crystal.", "In its magnetic order, a distortion strains the crystal by up to 0.7% and shifts atoms by up to 0.04 Å, which is averaged out in the structure that is given.", "Spin–orbit coupling takes the ground state's density of states at the Fermi level from 0.62 to 0.87 per eV per atom. So large a change may come from a sharp peak, and is then unreliable."]}, "run_times": {"this_property": ["Our DFT code, r²SCAN single point with Bader charges (12 atoms, 324 k-points, spin-polarised): 1.9 min on 16 vCPUs (AMD EPYC)."]}}